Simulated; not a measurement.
{"formula": "Mn2TiSi", "space_group": "P4/mmm", "property": "Bader charges", "method": {"name": "r²SCAN, with Bader's analysis of the density", "program": "our DFT code", "known_error": "In our tests on over 100 crystals, our DFT code's and VASP's mean charges of an element differed by 0.01 e in the median, and by about 0.3 e at most, in perchlorates, where our DFT code's match a calculation with all the electrons."}, "notes": ["A Bader charge is not an oxidation state: in a salt it's usually smaller, and in an alloy it also counts how the atoms share the space.", "Our own script averages the atoms' charges, and gives any maximum of the density on a bond between two like atoms of a non-metal or metalloid to those atoms.", "Electrons between the atoms, as in an electride, count as an atom's unless the density has a maximum there.", "The remaining notes are on the crystal's structure and ground state.", "r²SCAN can give a metal moments that are too large, or that the real one lacks, and can choose the wrong order."], "caution": "The crystal's structure or ground state is in some doubt; see the notes after the results.", "structure": {"cell": {"a": 3.913, "c": 3.292}, "sites": [["Mn", "2e", 0, 0.5, 0.5], ["Ti", "1a", 0, 0, 0], ["Si", "1c", 0.5, 0.5, 0]], "relaxed_in": "r²SCAN", "starting_structure": "a calculated one from the Open Quantum Materials Database"}, "values": {"mean_charges_e": {"Mn": -0.21, "Ti": 1.2, "Si": -0.79}, "mean_basin_volumes_Å3": {"Mn": 12.7, "Ti": 9.4, "Si": 15.7}}, "ground_state": {"method": "r²SCAN", "program": "our DFT code", "energy_above_hull_meV_per_atom": 121, "magnetic_order": "ferrimagnetic"}, "notes_on_the_results": {"notes": ["The remaining notes are on the crystal's structure and ground state.", "Another structure of this formula, one from the Materials Project in space group Fm-3m, lies 31 meV per atom below the crystal."]}, "run_times": {"this_property": ["Our DFT code, r²SCAN single point with Bader charges (4 atoms, 4,032 k-points, spin-polarised): 83 s on 4 vCPUs (AMD EPYC)."]}}